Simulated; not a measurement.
{"what": "The least recoil energy that knocks F off a surface, as in sputtering and in the ion step of plasma atomic layer etching", "surface": "bare Mo(110), then modified (added F: 9 in the cell, or 10.7 per nm²)", "kick": "It's given to the F atom, along the outward normal.", "series": "Other records change the material, its ending, the modifier, its coverage, the kicked atoms or the angle.", "method": "Born–Oppenheimer molecular dynamics in plane-wave PAW DFT, with r²SCAN in VASP, a cutoff of 400 eV and no dipole correction. It has a shifted 2×2 mesh, Gaussian smearing of 0.2 eV, whose free energy it follows, and the PAW files F and Mo.", "search": "The kicked atoms are given one common velocity, and the rest start still, at 0 K. Velocity Verlet moves them on VASP's forces, with no thermostat and a time step that keeps each move under about 0.1 Å. As bonds stretch, the electrons are solved again from spin-polarised starts, and a lower state is taken. A trial near the threshold then goes back to about where that state became the lower. The energy that it still gains is added to the outward motion of the kicked atoms and their ligands. A trial ends once the leading atom has turned back, or has come clear, with whatever it carries, by 2.5 Å more than the covalent radii's sum and at least 4 Å, or by 0.8 Å less once it's over the whole slab and pulled by under 0.2 eV/Å. One that does neither in 1.6 ps or 700 steps, or that nears the slab's next image, counts as not leaving. One that is clear counts as leaving if it has energy to spare. That is its kinetic energy along the normal, less the binding that remains and the numerical drift of the total energy, of which a hot molecule, or one with atoms that weren't kicked, is charged only its rise's share. The binding comes from the slab and the fragment calculated apart, each neutral and as it stands. Kicks are tried until one that takes it off and one that doesn't lie within 6%. That assumes that a stronger kick never does less, which can fail where the atom runs into others or can take them with it. Where that seemed likely, a weaker kick was tried too.", "limits": "This is one site and one direction, and counts only the first flight. What leaves is taken to be neutral, and the electrons stay in their lowest state that was found. Their total spin is free to change, which a real flight may be too quick for, and would then cost more. There are no vibrations, which would spread the threshold, and no spin–orbit coupling, which would lower it for a heavy open-shell atom. It isn't the ion energy at which sputtering begins, since an ion passes on only part of its energy, and that has to be turned outwards.", "check_against_measurements": "Three thresholds in r²SCAN were checked against electron-beam damage. A threshold's largest part is the energy to free an atom, which was checked by 24 elements' cohesive energies, without zero-point or spin–orbit terms. In r²SCAN those are a mean of 0.36 eV (6%) off, and the differences between elements 0.51 eV (25%), of which 94% have the right sign. The three thresholds meet the marks that were set beforehand, but those differences miss theirs, of 20%, so a comparison between elemental solids is rough. Its bonds to other elements weren't checked.", "slab": "Mo₆₀F₉, over 84 Å². The slab was cut from the bulk crystal, with 5 atomic layers. The lowest 2 are held at the bulk's places. The modified layer is the lowest, in r²SCAN+rVV10 in our DFT code, of those that learned potentials proposed after 9,180 trial structures. A plasma leaves a layer that is less ordered, and often thicker. Its lattice is r²SCAN+rVV10's, from our DFT code. Its free atoms were relaxed in r²SCAN in VASP, to a largest force of 0.02 eV/Å.", "threshold_in_r²SCAN": {"eV": 5.36, "between_eV": [5.285, 5.576], "found": "where the spare energy vanishes, by interpolation", "the_F_leaves_just_above_it_as": "F", "ratio_to_the_frozen_removal_energy": 1.03}, "the_kicked_atoms": {"about": "In r²SCAN, before the kick. Bonds are judged by distance, up to 1.25 times the covalent radii's sum, but none is counted between a compound's cations, and only one for an H on a non-metal. Bader's charges scatter by about 0.1 e between like atoms.", "kicked_mass_Da": 19.0, "depth_of_the_F_under_the_highest_atom_Å": 0.0, "bonds_to_the_rest_Å": {"F–Mo": [2.09, 2.1]}, "Bader_charges_e": {"the_kicked_F": -0.62, "mean_of_the_atoms_that_hold_it": {"Mo": 0.53}}}, "frozen_removal_energy": {"about": "The energy to take the kicked atoms far away with every atom frozen, theirs and the slab's, as single points on the r²SCAN structure. The slab and the free atoms are each neutral, and each the lowest that a few starting spins led to. The other methods start from r²SCAN's electronic states, and only rVV10 has long-range dispersion. Nothing relaxes, so it's more than a desorption energy.", "eV": {"r²SCAN": 5.22, "r²SCAN+rVV10": 5.32, "PBEsol": 5.51, "RPBE": 4.72}, "the_methods": "agree that it costs energy", "spread_eV": 0.78, "spread_%_of_r²SCAN's": 15.0, "moments_in_r²SCAN_μB": {"free F": 1, "the slab that is left": 0.03}}, "trials_in_r²SCAN": [{"kick_eV": 5.285, "outcome": "F comes clear, but would fall back", "after_fs": 63, "steps_calculated": 29, "highest_rise_Å": 2.52, "kinetic_energy_along_the_normal_eV": 0.53, "binding_that_remains_eV": 0.63, "spare_eV": -0.08, "gained_by_changes_of_spin_state_eV": 0.03, "drift_of_the_total_energy_%_of_the_kick": -0.2}, {"kick_eV": 5.576, "outcome": "F leaves", "after_fs": 69, "steps_calculated": 33, "highest_rise_Å": 2.93, "kinetic_energy_along_the_normal_eV": 0.84, "binding_that_remains_eV": 0.53, "spare_eV": 0.23, "gained_by_changes_of_spin_state_eV": 0.04, "drift_of_the_total_energy_%_of_the_kick": 1.4}, {"kick_eV": 7.602, "outcome": "F leaves", "after_fs": 46, "steps_calculated": 35, "highest_rise_Å": 2.95, "kinetic_energy_along_the_normal_eV": 2.82, "binding_that_remains_eV": 0.57, "spare_eV": 2.26, "gained_by_changes_of_spin_state_eV": 0.01, "drift_of_the_total_energy_%_of_the_kick": -0.1}], "the_slowest_flight_that_left": {"about": "In r²SCAN, after the kick of 5.576 eV. The rise, the kinetic energy and the pull are along the normal, for the centre of mass of the kicked atoms with any ligands that hung on them, less any that have broken away. Their moment is that within the PAW spheres, which hold only part of it.", "columns": ["fs", "rise_Å", "kinetic_energy_eV", "the_cell's_potential_energy_eV", "pull_back_eV_per_Å", "moment_μB"], "rows": [[7.44, 0.54, 4.34, 1.22, 3.31, 0.0], [16.38, 1.06, 2.72, 2.81, 2.69, 0.0], [25.77, 1.5, 1.72, 3.78, 1.81, 0.0], [40.13, 2.03, 1.08, 4.4, 0.81, 0.45], [57.38, 2.57, 0.91, 4.61, 0.2, 0.56]], "hardest_pull_eV_per_Å": 3.31, "at_a_rise_of_Å": 0.54, "as_F_comes_clear": {"angle_from_the_normal_deg": 1, "kinetic_energy_of_its_sideways_motion_eV": 0.0, "kinetic_energy_of_the_slab_eV": 0.16, "largest_move_of_an_atom_of_the_slab_Å": 0.11}}, "least_energy_of_a_particle_that_could_give_the_kick": {"about": "By the kinematics of one elastic head-on collision, from the r²SCAN threshold. They hold only for one direct hit from behind the atom, as by an electron that has crossed a thin foil, and aren't thresholds for a plasma's ions.", "an_ion_eV": {"He": 9.32, "Ne": 5.37, "Ar": 6.14, "Kr": 8.9, "Xe": 12.1}, "an_electron_keV": 44.5}, "tests_of_the_method": {"The frozen removal energy in r²SCAN on a shifted 4×4 mesh": {"eV": 5.23, "difference_eV": 0.02, "difference_%": 0.3}}, "structure": {"about": "In Å, with atoms counted from 0.", "cell": [[10.428, 0.0, 0.0], [-3.792, 8.044, 0.0], [0.0, 0.0, 24.6]], "symbols": ["Mo", "Mo", "Mo", "Mo", "Mo", "Mo", "Mo", "Mo", "Mo", "Mo", "Mo", "Mo", "Mo", "Mo", "Mo", "Mo", "Mo", "Mo", "Mo", "Mo", "Mo", "Mo", "Mo", "Mo", "Mo", "Mo", "Mo", "Mo", "Mo", "Mo", "Mo", "Mo", "Mo", "Mo", "Mo", "Mo", "F", "Mo", "Mo", "Mo", "Mo", "Mo", "Mo", "Mo", "Mo", "Mo", "Mo", "Mo", "Mo", "F", "Mo", "Mo", "Mo", "Mo", "Mo", "Mo", "Mo", "Mo", "Mo", "Mo", "Mo", "Mo", "F", "F", "F", "F", "F", "F", "F"], "positions": [[-0.474, 4.692, 2.0], [0.0, 7.373, 2.0], [1.422, 0.67, 2.0], [1.896, 3.352, 2.0], [2.37, 6.033, 2.0], [4.266, 2.011, 2.0], [4.74, 4.692, 2.0], [5.214, 7.373, 2.0], [6.636, 0.67, 2.0], [7.11, 3.352, 2.0], [-2.844, 6.033, 2.0], [-0.948, 2.011, 2.0], [0.948, 5.362, 4.223], [5.214, 0.0, 4.223], [2.844, 1.341, 4.223], [3.318, 4.022, 4.223], [3.792, 6.703, 4.223], [5.688, 2.681, 4.223], [6.162, 5.362, 4.223], [0.0, 0.0, 4.223], [8.058, 1.341, 4.223], [-1.896, 4.022, 4.223], [-1.422, 6.703, 4.223], [0.474, 2.681, 4.223], [2.377, 6.051, 6.437], [6.631, 0.653, 6.437], [4.285, 2.02, 6.457], [4.723, 4.683, 6.455], [3.752, 6.703, 8.689], [8.06, 1.408, 8.667], [5.682, 2.614, 8.664], [6.202, 5.356, 8.69], [5.116, 7.477, 10.755], [-0.836, 1.909, 10.763], [6.951, 3.428, 11.002], [-2.673, 5.954, 10.999], [6.896, 2.007, 12.52], [7.116, 3.37, 6.437], [11.371, -2.028, 6.437], [9.025, -0.661, 6.457], [9.463, 2.001, 6.455], [8.492, 4.021, 8.689], [12.8, -1.274, 8.667], [10.421, -0.067, 8.664], [10.942, 2.675, 8.69], [9.856, 4.795, 10.755], [3.903, -0.773, 10.763], [11.691, 0.746, 11.002], [2.067, 3.273, 10.999], [12.135, 1.988, 12.617], [8.064, 8.732, 6.437], [12.319, 3.334, 6.437], [9.972, 4.701, 6.457], [10.411, 7.364, 6.455], [9.44, 9.384, 8.689], [13.747, 4.089, 8.667], [11.369, 5.296, 8.664], [11.89, 8.038, 8.69], [10.804, 10.158, 10.755], [4.851, 4.59, 10.763], [12.639, 6.109, 11.002], [3.015, 8.635, 10.999], [5.059, 6.036, 12.286], [12.584, 4.688, 12.52], [13.083, 7.35, 12.618], [9.798, 3.355, 12.286], [0.319, 8.717, 12.286], [1.208, -0.674, 12.52], [7.396, 4.669, 12.618]], "held_atoms": [0, 1, 2, 3, 4, 5, 6, 7, 8, 9, 10, 11, 12, 13, 14, 15, 16, 17, 18, 19, 20, 21, 22, 23], "kicked_atoms": [49], "direction_of_the_kick": [0, 0, 1], "moves_of_over_0.2_Å_by_the_end_of_the_trial_at_5.576_eV": {"F 49": [-0.03, 0.0, 2.93]}}, "run_times": ["r²SCAN relaxation in VASP (69 atoms): 1,670 s on 32 vCPUs (AMD EPYC).", "single point in VASP (r²SCAN), 7 runs (68 to 69 atoms): 284 to 969 s each on 32 vCPUs (AMD EPYC, Intel Xeon).", "single points of a free atom or molecule in VASP, in several spin states (r²SCAN) (1 atoms): 45 s on 16 vCPUs (AMD EPYC).", "a leg of a r²SCAN trajectory in VASP, 8 runs (69 atoms): 2,624 to 7,643 s each on 32 vCPUs (AMD EPYC, Intel Xeon).", "single points in VASP (r²SCAN, r²SCAN+rVV10, PBEsol, RPBE), 2 runs (68 to 69 atoms): 286 to 367 s each on 32 vCPUs (AMD EPYC, Intel Xeon).", "single points of a free atom or molecule in VASP, in several spin states (r²SCAN, r²SCAN+rVV10, PBEsol, RPBE) (1 atoms): 59 s on 16 vCPUs (AMD EPYC).", "r²SCAN single point in VASP, with Bader's charges by critic2 (69 atoms): 415 s on 32 vCPUs (AMD EPYC)."]}